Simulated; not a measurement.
{"formula": "NiPdIn2", "space_group": "Fm-3m", "property": "optical response and colour of a metal", "method": {"name": "r²SCAN", "program": "dft", "known_error": "In our tests on 21 metals, its reflectance near 633 nm missed the measured one by 4 percentage points in the median, but by 19 to 28 in copper, TiN and AuAl₂, and in an earlier test by 38 in VN."}, "notes": ["The spectrum is that of independent particles, without local fields or spin–orbit coupling. The free electrons' damping isn't calculated, but taken as 0.1 eV. The transitions between bands are smeared by 0.1 eV, and their lifetimes, which would smooth peaks and dips, are left out.", "A reflectance is a flat surface's at normal incidence, and the colour is that of its mirror reflection in daylight. They and ε are means over polarisations. The film is free-standing and has that mean ε, and the sunlight is AM1.5G. The sphere is far smaller than the wavelength, and a value for a range is a mean over photon energy. The dip is the lowest clear local minimum from 390 to 750 nm, and its place is only rough.", "The lowest plasmon is taken as the first energy at which ε₁ rises through zero with an ε₂ under 2, or under 5 if that zero is sharp. The strongest peak of energy loss can lie far higher. Over 8 eV ε₁ often grazes zero, so the plasmon can be many eV wide, and another zero could have counted. Its energy hasn't been tested against measurement."], "structure": {"cell": {"a": 6.399}, "sites": [["Ni", "4a", 0, 0, 0], ["Pd", "4b", 0.5, 0.5, 0.5], ["In", "8c", 0.25, 0.25, 0.25]], "relaxed_in": "r²SCAN", "starting_structure": "a calculated one from the Alexandria database"}, "values": {"unscreened_plasma_energy_of_free_electrons_eV": 7.36, "lowest_plasmon_eV": 11.86, "interband_onset_eV": null, "reflectance_percent": {"450 nm": 54, "550 nm": 50, "633 nm": 41, "650 nm": 39}, "permittivity_at_633_nm": {"ε1": 4.6, "ε2": 13}, "dip_in_reflectance": {"wavelength_nm": 680, "reflectance_percent": 37}, "interband_ε2": {"0.5 eV": 1.7, "0.75 eV": 1.2, "1 eV": 0.88, "1.25 eV": 2.5, "1.5 eV": 5.2, "2 eV": 13, "3 eV": 8.3, "5 eV": 7.6}, "colour_CIELAB": {"L*": 76, "a*": -5, "b*": -4, "C*": 7}, "sunlight_absorbed_by_an_opaque_piece_percent": 37, "daylight_through_a_10_nm_film_percent": 27, "absorption_of_a_small_sphere_in_water_um2_per_um3": {"400 to 700 nm": 20, "700 to 1350 nm": 10}, "mean_interband_ε2_from_800_to_2500_nm": 2.1}, "ground_state": {"method": "r²SCAN", "program": "dft", "energy_above_hull_meV_per_atom": 93, "magnetic_order": "none"}, "notes_on_the_results": {"notes": ["The mean ε₁ first rises through zero at 1.76 eV, but with an ε₂ of 8.2 that is too damped to count as a plasmon. The lowest zero that is sharp, or has little loss, is the plasmon at 11.86 eV.", "Up to 8 eV, the mean ε₂ of the transitions between bands has local peaks of 17 at 2.3 eV, 15 at 4.2 eV and 9.3 at 5.7 eV. It is already over 1 at 0.3 eV, the lowest energy that is looked at, so no onset is given. But it falls under 1 higher up. Counting only energies below 5 eV, it stays there longest from 0.84 eV, and that stretch ends at 1.04 eV. A clear window, in which it stays under 1 just above the plasmon, is looked for only where the plasmon lies under 5 eV.", "Between 0.5 and 5 eV, a small sphere of it in water absorbs with its most prominent peak at 3.15 eV, where its cross-section for each volume is 40 μm² per μm³ and ε is −1.0 + 7.7i. By 5 eV that cross-section has risen further, to 65. The sphere's plasmon needs ε₁ near −3.5 and a small ε₂."]}, "run_times": {"this_property": ["r²SCAN single point with independent-particle optics (4 atoms, 1,024 k-points, 63 bands, k·p interpolation between the k-points): 33 s on 4 vCPUs (Intel Xeon)."]}}